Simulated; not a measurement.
{"formula": "CrO2", "space_group": "P4_2/mnm", "property": "sound speeds, the Debye temperature, and rough estimates of the thermal conductivity", "method": {"name": "Christoffel's equation for sound, starting from the crystal as relaxed in BLYP", "program": "dft", "run_in": "BLYP", "by_quantity": ["Debye temperature, longitudinal speed of sound, transverse speed of sound: BLYP, from the elastic constants"], "in_general": "The elastic constants, from strained cells in the ground state's own method, give the speeds and the Debye temperature. Cahill's model gives the conductivity of a glass, and Slack's formula a rough one for the crystal, with no scattering calculated and the anharmonicity guessed from Poisson's ratio. In our test on 51 measured crystals, with r²SCAN's elastic constants, Slack's was typically off by a factor of 2.6, either way. The ground state's own program gives the stresses. Our own scripts fit the elastic constants to them, and apply the published formulas.", "caveats": ["The ground state's runs didn't search the filling of the open d or f shell, so a state of lower energy, perhaps with a gap, may have been missed."]}, "structure": {"cell": {"a": 4.489, "c": 2.947}, "sites": [["Cr", "2a", 0, 0, 0], ["O", "4f", 0.3036, 0.3036, 0]], "relaxed_in": "BLYP", "starting_structure": "a measured one from the Crystallography Open Database"}, "values": {"longitudinal_sound_speed_of_a_polycrystal_in_km/s": 8.89, "shear_sound_speed_of_a_polycrystal_in_km/s": 4.96, "Debye_mean_of_the_sound_speeds_in_km/s": 5.43, "highest_sound_speed_in_any_direction_in_km/s": 9.77, "lowest_sound_speed_in_any_direction_in_km/s": 3.31, "acoustic_impedance_of_a_polycrystal_in_MRayl": 41.7, "Debye_temperature_from_the_elastic_constants_in_K": 753, "least_lattice_thermal_conductivity_at_300_K_by_Cahill's_model_in_W/(m_K)": 1.57, "lattice_thermal_conductivity_at_300_K_by_Slack's_formula_in_W/(m_K)": null}, "notes_on_the_results": {"notes": ["Sound, from the elastic constants by the DFT code's BLYP: in a polycrystal 8.89 km/s lengthwise and 4.96 in shear, from a bulk modulus of 217 GPa, a shear modulus of 115 GPa and a density of 4.70 g/cm³. Its acoustic impedance is 41.7 MRayl.", "The three waves' speeds in km/s are 7.77, 6.61 and 5.19 along a; 9.77, 5.19 and 5.19 along c. Over all directions they range from 3.31 to 9.77.", "Debye temperature: 753 K, from a mean speed of 5.43 km/s, which is over the single crystal's directions and weights the slowest waves most.", "Cahill's model gives 1.57 W/(m K) at 300 K for the conductivity that its lattice would have as a glass, which is roughly the least that it could have.", "In BLYP it is a metal, whose electrons carry and scatter heat, so Slack's estimate is left out."]}, "run_times": {"this_calculation": ["BLYP relaxation in a fixed cell for the elastic constants, 5 runs (6 atoms, 5,175 k-points, spin-polarised): from 10 s (1 step) to 2.1 min (4 steps) on 16 vCPUs, summing to 5.0 min."]}}